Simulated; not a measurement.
{"formula": "Na2ZrBr6", "space_group": "R-3", "property": "refractive index and optical absorption", "method": {"name": "r²SCAN+rVV10 by independent particles, moved to HSE06's gap, without excitons, local fields, phonons or spin–orbit coupling", "program": "dft", "known_error": "In our tests on 54 crystals with direct gaps over 1.2 eV, it missed the refractive index measured below the gap by 3% on average, while Abbe numbers were about a quarter too high, and absorption near the edge was often only half the measured."}, "notes": ["Local fields would lower the index and the absorption most for light polarised perpendicular to its layers. In our tests on four layered semiconductors, that index less the one within the layers was 0.2 to 0.6 too high, so a large birefringence may be half the real one, and a small one many times too small or of the wrong sign.", "The onsets share the error of HSE06's gap. In our tests on 150 semiconductors to which it gave 1 to 4 eV, HSE06 missed the measured gap by 0.3 eV on average, and was up to about 1 eV too narrow in ionic ones.", "The remaining notes are on the crystal's structure and ground state.", "The gap of a halide in r²SCAN+rVV10 is typically 25 to 35% too narrow, by our tests."], "caution": "Some of these results are doubtful; see the notes after them.", "structure": {"cell": {"a": 7.1, "c": 18.47}, "sites": [["Na", "6c", 0, 0, 0.3263], ["Zr", "3a", 0, 0, 0], ["Br", "18f", 0.014, 0.309, 0.0834]], "relaxed_in": "r²SCAN+rVV10", "starting_structure": "a calculated one, made by putting other elements into a structure from the Materials Project or the Crystallography Open Database and relaxing it with the learned potential PET-OMat"}, "values": {"refractive_index_at_long_wavelengths": 1.91, "electronic_permittivity": 3.66, "refractive_index_at_589_nm": 1.99, "refractive_index_at_589_nm_by_polarisation": {"across c": 1.98, "along c": 1.99}, "birefringence_at_long_wavelengths": 0.003, "birefringence_at_589_nm": 0.008, "abbe_number": 16, "onset_of_direct_absorption_at_1_per_μm_eV": 3.94, "onset_above_band_gap_eV": 0.09, "onset_of_direct_absorption_at_10_per_μm_eV": 4.12, "direct_absorption_at_589_nm_per_μm": 0, "efficiency_of_an_ideal_solar_cell_0.5_μm_thick_by_direct_absorption_percent": 0.1}, "ground_state": {"method": "r²SCAN+rVV10", "program": "dft", "energy_above_hull_meV_per_atom": 0, "magnetic_order": "none"}, "notes_on_the_results": {"notes": ["Every transition is moved up by 0.74 eV, which makes the least direct gap 3.89 eV, as in HSE06. The band gap in HSE06 is 3.85 eV, and without phonons nothing is absorbed between the two.", "The transition across r²SCAN+rVV10's least direct gap, at Γ, is weak: its Kane energy 2|p|²/m is 0.52 eV, as a mean over polarisations (0.00 across c and 1.6 along c). The first transition at that point whose mean Kane energy is 1 eV or more lies 0.43 eV higher.", "Some polarisation reaches 1 per μm at 3.90 eV, and at 4.03 eV all of them do, a spread of 0.13 eV. By axis, it is first reached at 4.03 eV across c and 3.90 eV along c.", "Up to 11 eV, the mean ε₂, smoothed by 0.1 eV, has peaks of 4.8 at 4.4 eV, 4.2 at 6.6 eV, 3.7 at 8.0 eV and 4.0 at 10.3 eV.", "Spin–orbit coupling, which is left out, narrows the least direct gap by 0.13 eV, and may move the onsets by as much."]}, "run_times": {"this_property": ["HSE06 single point with band energies (9 atoms, 25 k-points, bands at 3 k-points): 11 s on 16 vCPUs (AMD EPYC).", "r²SCAN+rVV10 single point with independent-particle optics (9 atoms, 4×4×4 k-mesh, 89 bands, k·p interpolation between the k-points): 47 s on 4 vCPUs (Intel Xeon).", "r²SCAN+rVV10 single point with independent-particle optics (9 atoms, 4×4×4 k-mesh, 1 k-point for the optics, 26 empty bands): 30 s on 4 vCPUs (Intel Xeon).", "Together these used 8.1 vCPU-minutes."]}}